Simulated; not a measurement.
{"conductor": "Rh (fcc)", "boundary": "Σ5 (210)[001] symmetric tilt boundary", "disorientation_deg": 36.9, "guest": "F", "series": ["The resistance that guests add to the Σ5 (210)[001] symmetric tilt boundary of Rh (fcc)", "The resistance that F adds to conductors' grain boundaries"], "method": "Landauer transmission at zero bias between two semi-infinite perfect crystals, from plane-wave PAW DFT in our DFT code, in r²SCAN, PBEsol and LAK (the meta-GGA of Lebeda, Aschebrock and Kümmel), all on one structure. The junction's potential comes from a slab of 60 atoms, with about 15 Å or more of each crystal, k-points that span 38 Å or more, a Gaussian smearing of 0.1 eV and no search for lower electronic states. The program then solved that slab again with Fermi–Dirac occupations at 300 K, on k-points that it chose for an error of 1% in the resistance (612 inequivalent ones in r²SCAN, where the table of runs counts the first run's). Each crystal's potential comes from a bulk run of its own. The plane waves fade out smoothly around 570 eV in r²SCAN, 510 eV in PBEsol and 570 eV in LAK. The conductance per area, G, is averaged over the electrons' energies at 300 K, with the atoms at rest, and is summed over 778 inequivalent k-points in r²SCAN, which the program refined. With G₁ and G₂ the perfect crystals' ballistic conductances, the specific resistance is 1/G − (1/G₁ + 1/G₂)/2, a formula that takes the arriving electrons' directions to be randomised. 1 fΩ m² is 10⁻¹⁵ Ω m². Those sizes and methods are of the cell with 6.19 guests per nm². The clean boundary has the same cutoffs, in its own repeat.", "structure_found_by": "The clean boundary is flat, ordered and at 0 K. 1,798 trials on interatomic potentials, ranked by the learned potential PET-MAD, proposed its forms. r²SCAN relaxed the best in a periodic bicrystal, whose boundaries are about 13 Å apart, and this is the lowest that ended soundly, or the simplest that ties with it. It was then set between two perfect crystals at r²SCAN's lattice, which were held at the offset of that bicrystal's grains, and r²SCAN relaxed the 20 Å between them again, in a slab with about 7 Å or more of each. At 1.24 guests per nm², a learned potential proposed the guest's sites, r²SCAN relaxed 7 of them, and the lowest sound one was taken. Each denser cell starts from that site in a smaller repeat, with no new search, so it needn't be the lowest form at its coverage, and whether it would form wasn't calculated. Every cell was relaxed as a bicrystal with guests at one of its two boundaries, whose grains could part and slide, and then between perfect crystals as the clean one was. The guests are an ordered array, and not a random one. The dilute guest had no moment over 0.1 μB, so no cell has spin.", "tests": "On 15 ordered grain boundaries in 11 conductors, 25 Å of each crystal in the slab changed the resistance by at most 0.5%. Relaxing a region about 10 Å thicker around each of those boundaries changed its resistance by at most 2%. As a second code, SIESTA with TBtrans repeated 200 of our smaller ordered boundaries in PBEsol, on the same structures and by the same formula. Of those, 95 had a guest, and 183 were drawn at random. It gave no result on 2 more. Our DFT code's whole resistance differed from SIESTA's by a median 1.3%, and by at most 20%. In seven null tests, in which the guest was the host's own atom in a shaken supercell, the resistance came within 1.5% of the clean boundary's, and our margin for a real change is twice that. Without the refined run, what the guests add in the main method moved by a median 0.2% of the clean boundary's resistance, and by at most 3%, in 51 cells of 19 cases. A null test at copper's coherent twin was then 3.6% off, so without that run the margin is 7% at a boundary that reflects under a tenth.", "lab_check": "We found no usable measurement of what a known amount of an impurity adds to a boundary's resistance. On elemental metals' clean boundaries this method missed its lab check, as in earlier studies, since real polycrystals resisted up to several times as much.", "the_dilute_site": {"about": "In r²SCAN, PBEsol and RPBE, on r²SCAN's structures, scaled to each method's lattice, at a fixed length and at 0 K. A negative energy favours the boundary over the guest's lowest site in the bulk. In 20 tests, twice the area moved such an energy by about 0.04 eV on average (3 to 6% of the mean size), and by 0.2 eV at most. The lab check above isn't of these energies.", "sort": "an added atom", "distance_from_the_boundary's_plane_A": 0.05, "segregation_energy_eV": {"r²SCAN": -1.38, "PBEsol": -1.39, "RPBE": -1.18}}, "by_coverage": [{"guests_per_nm2": 1.24, "guests'_spacing_along_their_rows_and_between_those_A": [8.5, 9.5], "doubts": ["Some of these results are doubtful; see the notes after them."], "results": {"r²SCAN": {"specific_resistance_fOhm_m2": 0.347, "conductance_per_fOhm_m2": 1.296, "perfect_crystal's_ballistic_conductance_per_fOhm_m2": 2.35, "percent_of_channels_reflected": 44.9, "program's_estimate_of_the_k_sum's_error_in_the_conductance_percent": 0.8}, "PBEsol": {"specific_resistance_fOhm_m2": 0.351, "conductance_per_fOhm_m2": 1.286, "perfect_crystal's_ballistic_conductance_per_fOhm_m2": 2.34, "percent_of_channels_reflected": 45.1, "program's_estimate_of_the_k_sum's_error_in_the_conductance_percent": 0.8}, "LAK": {"specific_resistance_fOhm_m2": 0.344, "conductance_per_fOhm_m2": 1.305, "perfect_crystal's_ballistic_conductance_per_fOhm_m2": 2.37, "percent_of_channels_reflected": 44.9, "program's_estimate_of_the_k_sum's_error_in_the_conductance_percent": 0.7}}, "clean_boundary's_specific_resistance_fOhm_m2": {"r²SCAN": 0.309, "PBEsol": 0.318, "LAK": 0.302}, "added_resistance_fOhm_m2": {"r²SCAN": 0.037, "PBEsol": 0.033, "LAK": 0.042}, "added_as_percent_of_the_clean": {"r²SCAN": 12, "PBEsol": 10, "LAK": 14}, "agreement": "All 3 methods with a value have it raise the resistance, by 10% to 14%.", "in_r²SCAN": {"guest's_neighbours_within_1.25_times_its_shortest_bonds_A": {"Rh": [2.15, 2.15, 2.21, 2.38, 2.39]}, "widening_over_the_clean_boundary_A": 0.07, "grains'_slide_from_the_start_A": 0.06, "largest_change_in_a_distance_under_3.5_A_from_the_start_A": 0.05, "guest's_Bader_charge_e": -0.7}, "notes_on_the_results": {"doubts": ["In r²SCAN and PBEsol and LAK this cell or the clean one lacks the second, refined self-consistent run, so their difference is less sure.", "In the transmission's longer slab r²SCAN leaves a force of 0.10 eV/Å on a relaxed atom."]}}, {"guests_per_nm2": 3.1, "guests'_spacing_along_their_rows_and_between_those_A": [4.7, 6.9], "doubts": ["Some of these results are doubtful; see the notes after them."], "results": {"r²SCAN": {"specific_resistance_fOhm_m2": 0.485, "conductance_per_fOhm_m2": 1.099, "perfect_crystal's_ballistic_conductance_per_fOhm_m2": 2.35, "percent_of_channels_reflected": 53.3, "program's_estimate_of_the_k_sum's_error_in_the_conductance_percent": 0.8}, "PBEsol": {"specific_resistance_fOhm_m2": 0.482, "conductance_per_fOhm_m2": 1.1, "perfect_crystal's_ballistic_conductance_per_fOhm_m2": 2.34, "percent_of_channels_reflected": 53.1, "program's_estimate_of_the_k_sum's_error_in_the_conductance_percent": 0.8}, "LAK": {"specific_resistance_fOhm_m2": 0.484, "conductance_per_fOhm_m2": 1.103, "perfect_crystal's_ballistic_conductance_per_fOhm_m2": 2.37, "percent_of_channels_reflected": 53.4, "program's_estimate_of_the_k_sum's_error_in_the_conductance_percent": 0.8}}, "clean_boundary's_specific_resistance_fOhm_m2": {"r²SCAN": 0.309, "PBEsol": 0.318, "LAK": 0.302}, "added_resistance_fOhm_m2": {"r²SCAN": 0.176, "PBEsol": 0.165, "LAK": 0.182}, "added_as_percent_of_the_clean": {"r²SCAN": 57, "PBEsol": 52, "LAK": 60}, "agreement": "All 3 methods with a value have it raise the resistance, by 52% to 60%.", "in_r²SCAN": {"guest's_neighbours_within_1.25_times_its_shortest_bonds_A": {"Rh": [2.18, 2.23, 2.24, 2.3, 2.74]}, "widening_over_the_clean_boundary_A": 0.27, "grains'_slide_from_the_start_A": 1.17, "largest_change_in_a_distance_under_3.5_A_from_the_start_A": 1.16, "guest's_Bader_charge_e": -0.69}, "notes_on_the_results": {"doubts": ["From its start at the searched site the grains slid by 1.2 Å, and neighbours' distances changed by up to 1.2 Å. So the boundary has changed its form, and the added resistance includes that.", "In the transmission's longer slab r²SCAN leaves a force of 0.12 eV/Å on a relaxed atom."]}}, {"guests_per_nm2": 6.19, "guests'_spacing_along_their_rows_and_between_those_A": [3.8, 4.3], "doubts": ["Some of these results are doubtful; see the notes after them."], "results": {"r²SCAN": {"specific_resistance_fOhm_m2": 0.503, "conductance_per_fOhm_m2": 1.079, "perfect_crystal's_ballistic_conductance_per_fOhm_m2": 2.36, "percent_of_channels_reflected": 54.2, "program's_estimate_of_the_k_sum's_error_in_the_conductance_percent": 0.7}, "PBEsol": {"specific_resistance_fOhm_m2": 0.491, "conductance_per_fOhm_m2": 1.089, "perfect_crystal's_ballistic_conductance_per_fOhm_m2": 2.34, "percent_of_channels_reflected": 53.5, "program's_estimate_of_the_k_sum's_error_in_the_conductance_percent": 0.8}, "LAK": {"specific_resistance_fOhm_m2": 0.515, "conductance_per_fOhm_m2": 1.068, "perfect_crystal's_ballistic_conductance_per_fOhm_m2": 2.38, "percent_of_channels_reflected": 55.0, "program's_estimate_of_the_k_sum's_error_in_the_conductance_percent": 0.8}}, "clean_boundary's_specific_resistance_fOhm_m2": {"r²SCAN": 0.309, "PBEsol": 0.318, "LAK": 0.302}, "added_resistance_fOhm_m2": {"r²SCAN": 0.194, "PBEsol": 0.173, "LAK": 0.213}, "added_as_percent_of_the_clean": {"r²SCAN": 63, "PBEsol": 55, "LAK": 71}, "agreement": "All 3 methods with a value have it raise the resistance, by 55% to 71%.", "in_r²SCAN": {"guest's_neighbours_within_1.25_times_its_shortest_bonds_A": {"Rh": [2.13, 2.25, 2.38, 2.4, 2.69, 2.72]}, "widening_over_the_clean_boundary_A": 0.42, "grains'_slide_from_the_start_A": 0.42, "largest_change_in_a_distance_under_3.5_A_from_the_start_A": 0.56, "guest's_Bader_charge_e": -0.7}, "notes_on_the_results": {"doubts": ["From its start at the searched site the grains slid by 0.4 Å, and neighbours' distances changed by up to 0.6 Å. So the boundary has changed its form, and the added resistance includes that.", "In the transmission's longer slab r²SCAN leaves a force of 0.10 eV/Å on a relaxed atom."]}}], "the_boundary": {"about": "In r²SCAN, for the clean boundary in the periodic bicrystal. A bond joins atoms within 3.24 Å. An atom is disturbed if its neighbours lie, as a root mean square, over a tenth of the shortest bond from their places in either grain.", "lattice_constants_A": [3.801, 3.801, 3.801], "energy_J_m2": 1.457, "excess_volume_A3_per_A2": 0.38, "repeat's_area_A2": 16.1, "the_boundary's_plane_is": "no mirror or glide plane", "disturbed_atoms_per_nm2": 31.0, "net_bonds_missing_per_nm2": 18.6, "shortest_distances_A": {"bicrystal": {"Rh–Rh": 2.37}, "bulk": {"Rh–Rh": 2.69}}}, "structure_at_6.19_guests_per_nm2": {"guest's_place_among_the_atoms_between_counted_from_0": 12, "repeat_in_the_plane_A": [[3.8006, 0.0, 0.0], [-1.9003, 4.2492, 0.0]], "lower_crystal": {"fills_the_heights_below_A": 3.133, "vectors_A": [[-3.8006, 0.0, 0.0], [-1.9003, -4.2492, 0.0], [-1.9003, -1.6997, 0.8498]], "atoms_A": [["Rh", 0.968, 3.329, 6.958]]}, "atoms_between_A": [["Rh", 0.968, 1.634, 3.551], ["Rh", 0.968, 4.177, 4.413], ["Rh", -0.932, 2.474, 5.256], ["Rh", 0.968, 0.776, 6.109], ["Rh", 0.968, 3.326, 6.949], ["Rh", 2.868, 1.627, 7.809], ["Rh", -0.933, 4.174, 8.674], ["Rh", 0.967, 2.479, 9.488], ["Rh", 2.868, 0.799, 10.36], ["Rh", -0.932, 3.337, 11.142], ["Rh", 0.965, 1.568, 12.026], ["Rh", 2.863, 0.114, 13.003], ["F", -0.954, 2.96, 13.359], ["Rh", 0.969, 1.157, 14.612], ["Rh", -0.927, 2.853, 15.485], ["Rh", 2.872, 0.304, 16.199], ["Rh", 0.971, 2.005, 17.111], ["Rh", -0.929, 3.7, 17.941], ["Rh", 2.871, 1.147, 18.787], ["Rh", 0.971, 2.85, 19.652], ["Rh", 0.971, 0.3, 20.502], ["Rh", 2.871, 1.995, 21.335], ["Rh", 0.971, 3.7, 22.193], ["Rh", 0.97, 1.16, 23.052]], "upper_crystal": {"fills_the_heights_above_A": 23.466, "vectors_A": [[3.8006, 0.0, 0.0], [1.9003, 4.2492, 0.0], [1.9003, 1.6997, 0.8498]], "atoms_A": [["Rh", 0.97, 0.303, 20.492]]}}, "run_times": ["r²SCAN relaxation between two leads, in our DFT code, 2 runs (39 to 40 atoms): 35 to 121 s each on 16 vCPUs (AMD EPYC).", "r²SCAN relaxation of a bicrystal and its third vector, in our DFT code, 2 runs (150 to 151 atoms): 19 to 28 s each on one H200.", "r²SCAN relaxation between two leads, in our DFT code, 2 runs (79 to 196 atoms): 15 to 43 s each on one H200.", "transmission in our DFT code, with no result as it passed its time limit, 2 runs: 7,204 s each on one H200.", "r²SCAN transmission in our DFT code, in which at least one calculation stopped for want of memory: 311 s on 32 vCPUs (AMD EPYC).", "r²SCAN transmission in our DFT code, 4 runs (59 to 296 atoms): 242 to 536 s each on one H200.", "transmission in our DFT code, with no result as it passed its time limit: 7,204 s on one H100.", "PBEsol transmission in our DFT code, in which at least one calculation stopped for want of memory: 840 s on 32 vCPUs (AMD EPYC).", "PBEsol transmission in our DFT code, 3 runs (59 to 296 atoms): 182 to 406 s each on one H200.", "LAK transmission in our DFT code, in which at least one calculation stopped for want of memory: 346 s on 32 vCPUs (Intel Xeon).", "LAK transmission in our DFT code, 3 runs (60 to 296 atoms): 282 to 525 s each on one H200.", "LAK transmission in our DFT code (59 atoms): 15,009 s on 32 vCPUs (AMD EPYC).", "r²SCAN relaxation of a bicrystal and its third vector, in our DFT code, 4 runs (30 to 61 atoms): 61 to 467 s each on 16 vCPUs (AMD EPYC, Intel Xeon).", "PBEsol transmission in our DFT code (60 atoms): 266 s on one H100."]}